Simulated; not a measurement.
{"formula": "BaCaGe3", "space_group": "Cmcm", "property": "optical response and colour of a metal", "method": {"name": "r²SCAN", "program": "dft", "known_error": "In our tests on 21 metals, its reflectance near 633 nm missed the measured one by 4 percentage points in the median, but by 19 to 28 in copper, TiN and AuAl₂, and in an earlier test by 38 in VN."}, "notes": ["The spectrum is that of independent particles, without local fields or spin–orbit coupling. The free electrons' damping isn't calculated, but taken as 0.1 eV. The transitions between bands are smeared by 0.1 eV, and their lifetimes, which would smooth peaks and dips, are left out.", "A reflectance is a flat surface's at normal incidence, and the colour is that of its mirror reflection in daylight. They and ε are means over polarisations. The film is free-standing and has that mean ε, and the sunlight is AM1.5G. The sphere is far smaller than the wavelength, and a value for a range is a mean over photon energy. The dip is the lowest clear local minimum from 390 to 750 nm, and its place is only rough.", "The lowest plasmon is taken as the first energy at which ε₁ rises through zero with an ε₂ under 2, or under 5 if that zero is sharp. The strongest peak of energy loss can lie far higher. Over 8 eV ε₁ often grazes zero, so the plasmon can be many eV wide, and another zero could have counted. Its energy hasn't been tested against measurement."], "values": {"unscreened_plasma_energy_of_free_electrons_eV": 3.17, "least_unscreened_plasma_energy_over_polarisations_eV": 1.91, "polarisation_of_plasmon_and_onset": "along c", "lowest_plasmon_eV": 11.98, "interband_onset_eV": null, "reflectance_percent": {"450 nm": 39, "550 nm": 44, "633 nm": 39, "650 nm": 38}, "permittivity_at_633_nm": {"ε1": 7.1, "ε2": 13}, "dip_in_reflectance": {"wavelength_nm": 690, "reflectance_percent": 37}, "interband_ε2": {"0.5 eV": 13, "0.75 eV": 16, "1 eV": 15, "1.25 eV": 14, "1.5 eV": 15, "2 eV": 14, "3 eV": 12, "5 eV": 6.9}, "colour_CIELAB": {"L*": 71, "a*": -3, "b*": 4, "C*": 5}, "sunlight_absorbed_by_an_opaque_piece_percent": 56, "daylight_through_a_10_nm_film_percent": 33, "width_of_hyperbolic_range_eV": 0.04, "absorption_of_a_small_sphere_in_water_um2_per_um3": {"400 to 700 nm": 14, "700 to 1350 nm": 8.8}, "mean_interband_ε2_from_800_to_2500_nm": 14}, "structure": {"cell": {"a": 4.706, "b": 28.379, "c": 4.092}, "sites": [["Ba", "4c", 0, 0.0787, 0.25], ["Ca", "4c", 0, 0.7948, 0.25], ["Ge", "4c", 0, 0.3679, 0.25], ["Ge", "4c", 0, 0.4754, 0.25], ["Ge", "4c", 0, 0.6864, 0.25]], "relaxed_in": "r²SCAN", "starting_structure": "a calculated one from the Alexandria database"}, "ground_state": {"method": "r²SCAN", "program": "dft", "energy_above_hull_meV_per_atom": 59, "magnetic_order": "none"}, "notes_on_the_results": {"notes": ["The free electrons' plasma energy is 3.17 eV (2.9 along a, 1.9 along b and 4.2 along c). The plasmon is given for light polarised along c, where the crystal conducts best. That polarisation's ε₁ first rises through zero at 0.95 eV, but with an ε₂ of 12 that is too damped to count as a plasmon. The lowest zero that is sharp, or has little loss, is the plasmon at 11.98 eV.", "Up to 8 eV, the mean ε₂ of the transitions between bands has a local peak of 14 at 2.1 eV. For light polarised along c, the ε₂ of the transitions between bands is already over 1 at 0.3 eV, the lowest energy that is looked at, so no onset is given. A clear window, in which it stays under 1 just above the plasmon, is looked for only where the plasmon lies under 5 eV.", "At 633 nm, by axis, ε is 6.5 + 3.2i along a, 4.2 + 18i along b and 11 + 18i along c. Depending on the polarisation, it reflects 22% along a, 49% along b and 47% along c, a contrast of 26 points by the unrounded values.", "Between 0.5 and 5 eV, a small sphere of it in water absorbs with its most prominent peak at 1.12 eV, where its cross-section for each volume is 12 μm² per μm³ and ε is −1.8 + 4.5i for the polarisation that absorbs most. By 5 eV that cross-section has risen further, to 72. The sphere's plasmon needs ε₁ near −3.5 and a small ε₂.", "From 3.06 eV to 5.74 eV, ε₁ is negative for one polarisation and positive for another, and that is the widest of several such stretches. But to count as hyperbolic it has to be larger in size than ε₂ in both, and no such range is 0.05 eV wide. Within that stretch it comes nearest at 4.07 eV, where ε is 4.6 + 10i along a, −1.8 + 9.2i along b and −5.1 + 11i along c."]}, "run_times": {"this_property": ["r²SCAN single point with independent-particle optics (10 atoms, 224 k-points, 112-point k-mesh for the optics, 159 bands, k·p interpolation between the k-points): 2.3 min on 4 vCPUs (AMD EPYC)."]}}